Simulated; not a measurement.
{"case": "Ge in place of Al or Ga at the interface of Al₀.₅Ga₀.₅As on GaAs(001)", "method": "The results below are calculated by density functional theory, and not measured. Each follows the name of its functional. The learned potential PET-MAD relaxed 94 starting structures. From its lowest and displacements of the best, r²SCAN in our DFT code (PAW, 500 eV, Gaussian smearing of 0.1 eV) relaxed 20 to 0.02 eV/Å on a shifted 3×3 k-mesh, and gave the listed sites' values on 7×7. The cell keeps the clean superlattice's size. HSE06, also in our DFT code, ran on the whole cell at r²SCAN's structures. Its value is its difference from r²SCAN on 2×2, added to r²SCAN's. Taking that on 2×2 with another shift instead moves the energies and shifts that are given by up to 0.01 eV. Band edges are the bulk crystal's in the same functional, placed in the cell by the potential at its atoms. For the lower density, only each region's lowest site, and any undistorted rival of a distorted one, were relaxed again by r²SCAN in a wider cell, with spin where they had it and values on 4×4. The meshes leave a change of under about 0.03 eV between the densities unresolved. A site has spin only where a moment is given. Nothing has spin–orbit coupling.", "check_against_measurements": "Eight partition energies, of B, P and As between Si or Ge and SiGe and of Be and Zn at junctions on GaAs and InP, were compared with values worked out from measured concentrations, after scaling to the measured alloy where that differed. r²SCAN had the preferred side right in all eight and missed them by 0.05 eV (root mean square), and HSE06 by 0.07 eV, against 0.12 eV for guessing no preference. Arsenic was tested only against Ge, and the values on Si are means over two ordered alloys, of which that with 25% Ge gave P no preference. No measurement tested the segregation energies to the interface itself, the shifts, the offsets, any interstitial, any other dopant or host, or any other sort of junction.", "numerical_checks": "In 13 cases at such junctions, r²SCAN single points in VASP came within 0.02 eV of our DFT code's for one segregation energy each and any shift, and a finer k-mesh moved those by up to 0.02 eV. A longer search found no lower site for that energy. In eight more, with Li, Na, Cu, Br, Tl, Pb, Sc and Cd, r²SCAN in VASP came within 0.03 eV.", "limits": "This is one ordered interface at 0 K, with one dopant atom in each cell. It has no steps, dislocations, vacancies, clusters or second phases, which can dominate a real sample, and nothing tests whether so much of the dopant would dissolve.", "interface": "Calculated figures here are r²SCAN's, unless another method is named. The cell is a coherent (001) superlattice of 28 Å of GaAs and 28 Å of Al₀.₅Ga₀.₅As, in the zinc-blende structure, at r²SCAN's lattice constant of GaAs (a = 5.667 Å). The Al₀.₅Ga₀.₅As is compressed by 0.1% in the plane. The Al₀.₅Ga₀.₅As is an ordered stand-in for the random alloy, in which every As has two Al and two Ga neighbours. Its cations have the CuAu order, along an axis in the interface's plane. The two crystals share a plane of As at each interface, which is counted with the crystal below it. The atoms and the period were relaxed in r²SCAN from the ideal lattice's sites. No intermixed or stepped interface was tried, and there are no dislocations.", "definitions": "The segregation energy is that of the cell with Ge on the lowest site found at the interface, less that with it on the lowest found in one side's interior, both in place of Al or Ga. It is negative where the dopant prefers the interface, which reaches from about 4.5 Å under the boundary to 3.6 Å over it. The boundary is the height at which GaAs, below, meets Al₀.₅Ga₀.₅As. The energies in sites count from that lowest site at the interface. Every cell is neutral and has one dopant, so in an interior too the dopants form a sheet. Its carriers can pass to the other side, 1 to 2 nm away, so that reference isn't a bulk crystal's at a set Fermi level. The shift is the rise that the dopant gives to the bands of Al₀.₅Ga₀.₅As against those of GaAs, from the electrostatic potential at each side's deep atoms, followed along its slope to the boundary. Only one of the cell's two interfaces is doped. An offset is the edge of Al₀.₅Ga₀.₅As less that of GaAs. Sites that replace different atoms are compared at the chemical potentials that the crystals GaAs and AlGaAs₂ set. It wasn't tried in place of As or as an interstitial, where it may lie lower.", "dopant_density_in_1e14_per_cm2": 1.56, "segregation_energy_eV": {"from the interior of GaAs": {"r2SCAN": -0.04, "HSE06": -0.04}, "from the interior of Al₀.₅Ga₀.₅As": {"r2SCAN": 0.02, "HSE06": 0.02}}, "band_offset_shift_eV": {"r2SCAN": null, "HSE06": null}, "lowest_site_at_the_interface": {"relaxed_in": "r2SCAN", "place": "the first atomic layer of Al₀.₅Ga₀.₅As", "sort": "in place of Ga", "height_over_the_boundary_A": 1.4, "neighbours": "4 As at 2.53 Å", "replaces_atom": 83}, "partition_energy_eV": {"inside Al₀.₅Ga₀.₅As less inside GaAs": {"r2SCAN": -0.06, "HSE06": -0.06}}, "band_offsets_eV": {"r2SCAN": {"clean": {"valence": -0.25, "conduction": 0.26}}, "HSE06": {"clean": {"valence": -0.25, "conduction": 0.24}}}, "at_a_lower_density_in_r2SCAN": {"dopant_density_in_1e14_per_cm2": 0.78, "segregation_energy_eV": {"from the interior of GaAs": -0.02, "from the interior of Al₀.₅Ga₀.₅As": 0.02}, "band_offset_shift_eV": null, "neighbours_at_the_interface": "4 As at 2.52 Å"}, "sites": [{"relaxed_in": "r2SCAN", "place": "the interior of GaAs", "sort": "in place of Ga", "height_over_the_boundary_A": -15.6, "neighbours": "4 As at 2.53 Å", "replaces_atom": 33, "counts_as_the_interface": false, "energy_eV": {"r2SCAN": 0.04, "HSE06": 0.04}}, {"relaxed_in": "r2SCAN", "place": "the eighth atomic layer of GaAs", "sort": "in place of Ga", "height_over_the_boundary_A": -9.9, "neighbours": "4 As at 2.53 Å", "replaces_atom": 49, "counts_as_the_interface": false, "energy_eV": {"r2SCAN": 0.04}}, {"relaxed_in": "r2SCAN", "place": "the fourth atomic layer of GaAs", "sort": "in place of Ga", "height_over_the_boundary_A": -4.3, "neighbours": "4 As at 2.53 Å", "replaces_atom": 65, "counts_as_the_interface": true, "energy_eV": {"r2SCAN": 0.07}, "band_offset_shift_eV": {"r2SCAN": null}}, {"relaxed_in": "r2SCAN", "place": "the second atomic layer of GaAs", "sort": "in place of Ga", "height_over_the_boundary_A": -1.4, "neighbours": "4 As at 2.53 Å", "replaces_atom": 73, "counts_as_the_interface": true, "energy_eV": {"r2SCAN": 0.06, "HSE06": 0.06}, "band_offset_shift_eV": {"r2SCAN": null, "HSE06": null}}, {"relaxed_in": "r2SCAN", "place": "the first atomic layer of Al₀.₅Ga₀.₅As", "sort": "in place of Ga", "height_over_the_boundary_A": 1.4, "neighbours": "4 As at 2.53 Å", "replaces_atom": 83, "counts_as_the_interface": true, "energy_eV": {"r2SCAN": 0.0, "HSE06": 0.0}, "band_offset_shift_eV": {"r2SCAN": null, "HSE06": null}}, {"relaxed_in": "r2SCAN", "place": "the first atomic layer of Al₀.₅Ga₀.₅As", "sort": "in place of Al", "height_over_the_boundary_A": 1.4, "neighbours": "4 As at 2.53 Å", "replaces_atom": 81, "counts_as_the_interface": true, "energy_eV": {"r2SCAN": 0.06}, "band_offset_shift_eV": {"r2SCAN": null}}, {"relaxed_in": "r2SCAN", "place": "the interior of Al₀.₅Ga₀.₅As", "sort": "in place of Ga", "height_over_the_boundary_A": 12.8, "neighbours": "4 As at 2.53 Å", "replaces_atom": 115, "counts_as_the_interface": false, "energy_eV": {"r2SCAN": -0.02, "HSE06": -0.02}}, {"relaxed_in": "r2SCAN", "place": "the interior of Al₀.₅Ga₀.₅As", "sort": "in place of Al", "height_over_the_boundary_A": 12.8, "neighbours": "4 As at 2.53 to 2.54 Å", "replaces_atom": 113, "counts_as_the_interface": false, "energy_eV": {"r2SCAN": 0.08}}], "change_in_an_electrons_potential_energy": {"about": "In r²SCAN, with the dopant on that lowest site: the median over the other atoms in slices of 4 Å, against the deep atoms of GaAs.", "height_over_the_boundary_A": [-26, -22, -18, -14, -10, -6, -1, 2, 6, 10, 14, 18, 22, 26, 28], "eV": [0.01, 0.01, 0.01, 0.0, -0.01, -0.02, -0.08, -0.08, -0.04, 0.0, 0.01, 0.01, 0.01, 0.01, 0.01]}, "why_null": ["For r²SCAN's shift, HSE06's shift, the lower density's shift and a shift in sites: the doped cell has a partly filled band or bent bands, so that the shift depends on where it's read."], "structures": {"about": "Cartesian positions in Å, both relaxed in r²SCAN. The doped one has the lowest site at the interface, and began from PET-MAD's relaxed structure. Atoms count from 1.", "cell": [[8.0147, 0.0, 0.0], [0.0, 8.0147, 0.0], [0.0, 0.0, 56.7324]], "boundary_z": 27.62, "clean": ["Ga 0.001 0.000 0.704", "Ga 4.008 4.008 0.704", "Ga 4.007 0.001 0.701", "Ga 0.001 4.008 0.701", "As 2.005 0.001 2.119", "As 6.013 4.009 2.119", "As 6.011 -0.002 2.119", "As 2.004 4.005 2.119", "Ga 2.004 2.003 3.536", "Ga 6.013 6.011 3.536", "Ga 2.005 6.011 3.534", "Ga 6.011 2.003 3.533", "As 4.008 2.004 4.951", "As 0.002 6.010 4.951", "As 4.009 6.010 4.951", "As 0.000 2.002 4.951", "Ga 0.001 -0.001 6.368", "Ga 4.008 4.007 6.368", "Ga 4.008 0.000 6.367", "Ga 0.001 4.006 6.367", "As 2.005 0.000 7.784", "As 6.012 4.008 7.785", "As 6.012 0.000 7.784", "As 2.005 4.006 7.784", "Ga 2.004 2.003 9.201", "Ga 6.012 6.011 9.202", "Ga 2.005 6.011 9.200", "Ga 6.010 2.004 9.200", "As 4.008 2.005 10.618", "As 0.001 6.011 10.617", "As 4.008 6.012 10.618", "As -0.001 2.004 10.617", "Ga -0.001 0.000 12.034", "Ga 4.007 4.008 12.035", "Ga 4.006 0.001 12.034", "Ga 0.000 4.008 12.034", "As 2.003 0.002 13.451", "As 6.010 4.010 13.451", "As 6.010 0.003 13.450", "As 2.003 4.009 13.451", "Ga 2.001 2.006 14.867", "Ga 6.009 6.014 14.867", "Ga 2.002 6.013 14.868", "Ga 6.008 2.006 14.867", "As 4.005 2.007 16.284", "As -0.002 6.013 16.284", "As 4.006 6.014 16.284", "As -0.003 2.006 16.284", "Ga -0.002 0.002 17.700", "Ga 4.005 4.010 17.701", "Ga 4.004 0.003 17.701", "Ga -0.003 4.010 17.700", "As 2.000 0.003 19.118", "As 6.008 4.011 19.118", "As 6.008 0.004 19.117", "As 2.000 4.010 19.117", "Ga 2.001 2.007 20.535", "Ga 6.008 6.015 20.534", "Ga 2.001 6.014 20.534", "Ga 6.008 2.007 20.534", "As 4.004 2.006 21.951", "As -0.003 6.013 21.950", "As 4.004 6.014 21.951", "As -0.003 2.007 21.951", "Ga -0.002 0.002 23.366", "Ga 4.005 4.010 23.366", "Ga 4.005 0.002 23.368", "Ga -0.003 4.010 23.368", "As 2.000 0.000 24.783", "As 6.007 4.008 24.783", "As 6.011 0.001 24.783", "As 2.003 4.008 24.783", "Ga 2.004 2.004 26.198", "Ga 6.011 6.012 26.198", "Ga 2.004 6.011 26.201", "Ga 6.012 2.004 26.201", "As 4.006 2.003 27.619", "As -0.002 6.011 27.619", "As 4.009 6.009 27.619", "As 0.003 2.003 27.619", "Al 0.002 -0.001 29.036", "Al 4.009 4.006 29.037", "Ga 4.009 -0.001 29.037", "Ga 0.001 4.007 29.036", "As 2.002 -0.002 30.456", "As 6.010 4.006 30.456", "As 6.015 -0.003 30.457", "As 2.007 4.004 30.457", "Al 2.006 2.000 31.876", "Al 6.012 6.009 31.876", "Ga 2.005 6.008 31.878", "Ga 6.013 2.002 31.878", "As 4.007 2.003 33.297", "As -0.002 6.010 33.297", "As 4.012 6.006 33.297", "As 0.006 1.998 33.297", "Al 0.002 -0.003 34.717", "Al 4.009 4.004 34.717", "Ga 4.010 -0.003 34.718", "Ga 0.001 4.005 34.717", "As 2.003 -0.001 36.137", "As 6.010 4.007 36.137", "As 6.016 -0.005 36.137", "As 2.008 4.002 36.137", "Al 2.005 2.001 37.557", "Al 6.012 6.008 37.557", "Ga 2.005 6.008 37.557", "Ga 6.012 2.001 37.558", "As 4.006 2.004 38.977", "As -0.002 6.011 38.977", "As 4.011 6.006 38.978", "As 0.004 1.999 38.977", "Al 0.000 -0.002 40.397", "Al 4.007 4.005 40.398", "Ga 4.007 -0.002 40.398", "Ga 0.000 4.005 40.397", "As 2.001 0.001 41.818", "As 6.008 4.009 41.818", "As 6.013 -0.004 41.818", "As 2.006 4.003 41.817", "Al 2.002 2.002 43.238", "Al 6.010 6.010 43.238", "Ga 2.002 6.010 43.238", "Ga 6.010 2.003 43.238", "As 4.003 2.006 44.658", "As -0.004 6.013 44.658", "As 4.008 6.008 44.658", "As 0.001 2.001 44.658", "Al -0.003 0.000 46.078", "Al 4.004 4.007 46.078", "Ga 4.004 0.000 46.078", "Ga -0.003 4.007 46.078", "As 1.998 0.004 47.498", "As 6.005 4.011 47.498", "As 6.011 -0.001 47.498", "As 2.003 4.006 47.498", "Al 2.001 2.005 48.918", "Al 6.008 6.012 48.918", "Ga 2.001 6.012 48.918", "Ga 6.008 2.005 48.918", "As 4.002 2.008 50.338", "As -0.005 6.015 50.338", "As 4.007 6.010 50.338", "As 0.000 2.002 50.338", "Al -0.002 0.001 51.759", "Al 4.005 4.009 51.759", "Ga 4.006 0.002 51.757", "Ga -0.002 4.008 51.757", "As 2.001 0.003 53.178", "As 6.008 4.012 53.178", "As 6.010 0.000 53.179", "As 2.003 4.006 53.179", "Al 2.003 2.005 54.598", "Al 6.010 6.013 54.598", "Ga 2.003 6.012 54.599", "Ga 6.010 2.006 54.599", "As 4.005 2.007 56.016", "As -0.002 6.013 56.016", "As 4.008 6.010 56.016", "As 0.000 2.003 56.016"], "doped": ["Ga -0.001 0.000 0.700", "Ga 4.007 4.008 0.700", "Ga 4.007 0.000 0.698", "Ga -0.001 4.008 0.698", "As 2.004 0.001 2.114", "As 6.011 4.008 2.114", "As 6.010 -0.003 2.114", "As 2.002 4.005 2.114", "Ga 2.003 2.003 3.530", "Ga 6.010 6.010 3.530", "Ga 2.003 6.010 3.528", "Ga 6.010 2.002 3.528", "As 4.007 2.001 4.944", "As 0.000 6.009 4.944", "As 4.006 6.008 4.944", "As -0.001 2.001 4.944", "Ga -0.001 -0.003 6.359", "Ga 4.007 4.005 6.359", "Ga 4.007 -0.003 6.359", "Ga -0.001 4.005 6.359", "As 2.003 -0.004 7.774", "As 6.010 4.004 7.775", "As 6.010 -0.004 7.774", "As 2.003 4.003 7.775", "Ga 2.003 1.999 9.190", "Ga 6.010 6.007 9.190", "Ga 2.003 6.007 9.190", "Ga 6.010 1.999 9.190", "As 4.007 1.998 10.605", "As 0.000 6.007 10.605", "As 4.007 6.006 10.605", "As 0.000 1.998 10.605", "Ga 0.000 -0.005 12.021", "Ga 4.007 4.002 12.020", "Ga 4.007 -0.005 12.021", "Ga 0.000 4.002 12.019", "As 2.003 -0.006 13.437", "As 6.011 4.001 13.434", "As 6.011 -0.006 13.437", "As 2.003 4.001 13.434", "Ga 2.003 1.999 14.850", "Ga 6.012 6.004 14.850", "Ga 2.003 6.004 14.850", "Ga 6.012 1.999 14.850", "As 4.007 2.000 16.264", "As 0.000 6.004 16.267", "As 4.007 6.002 16.264", "As 0.000 1.999 16.268", "Ga 0.000 -0.006 17.681", "Ga 4.007 4.001 17.683", "Ga 4.007 -0.007 17.673", "Ga 0.000 4.001 17.685", "As 2.008 -0.007 19.091", "As 6.010 4.001 19.101", "As 6.007 -0.006 19.091", "As 2.005 4.001 19.101", "Ga 2.007 1.993 20.511", "Ga 6.009 6.010 20.511", "Ga 2.006 6.009 20.512", "Ga 6.008 1.993 20.511", "As 4.007 1.997 21.934", "As 0.000 6.013 21.921", "As 4.008 6.007 21.934", "As 0.001 1.990 21.919", "Ga 0.000 -0.005 23.347", "Ga 4.008 4.002 23.349", "Ga 4.008 -0.005 23.353", "Ga 0.000 4.001 23.319", "As 2.002 -0.004 24.772", "As 6.022 4.002 24.749", "As 6.013 -0.003 24.772", "As 1.993 4.003 24.750", "Ga 1.992 2.011 26.174", "Ga 6.024 5.996 26.172", "Ga 1.991 5.997 26.175", "Ga 6.023 2.010 26.177", "As 4.006 2.061 27.575", "As -0.002 6.007 27.612", "As 4.009 5.947 27.571", "As 0.002 2.006 27.613", "Al 0.000 -0.001 29.025", "Al 4.007 4.006 29.049", "Ge 4.007 -0.003 29.037", "Ga 0.000 4.007 29.037", "As 1.941 0.000 30.502", "As 6.012 4.011 30.462", "As 6.073 0.005 30.501", "As 2.002 4.007 30.462", "Al 1.992 2.014 31.899", "Al 6.022 6.005 31.897", "Ga 1.993 6.000 31.904", "Ga 6.022 2.020 31.904", "As 4.004 2.010 33.306", "As -0.004 6.005 33.327", "As 4.011 6.012 33.306", "As 0.004 2.018 33.329", "Al 0.000 0.004 34.730", "Al 4.007 4.011 34.734", "Ga 4.007 0.004 34.731", "Ga 0.000 4.012 34.764", "As 2.001 0.008 36.150", "As 5.999 4.014 36.165", "As 6.013 0.002 36.151", "As 2.015 4.011 36.165", "Al 2.007 2.007 37.576", "Al 6.007 6.018 37.576", "Ga 2.009 6.019 37.577", "Ga 6.005 2.006 37.577", "As 4.003 2.008 38.999", "As -0.002 6.020 38.990", "As 4.011 6.019 39.000", "As 0.002 2.006 38.990", "Al 0.000 0.006 40.411", "Al 4.007 4.013 40.413", "Ga 4.007 0.006 40.421", "Ga 0.000 4.013 40.409", "As 1.998 0.008 41.834", "As 6.009 4.015 41.830", "As 6.015 0.004 41.834", "As 2.005 4.011 41.830", "Al 2.002 2.010 43.250", "Al 6.011 6.016 43.250", "Ga 2.002 6.016 43.250", "Ga 6.012 2.010 43.250", "As 4.005 2.012 44.667", "As -0.003 6.018 44.670", "As 4.009 6.013 44.667", "As 0.002 2.007 44.670", "Al -0.001 0.005 46.087", "Al 4.007 4.013 46.087", "Ga 4.007 0.005 46.085", "Ga -0.001 4.013 46.088", "As 2.001 0.007 47.505", "As 6.008 4.014 47.506", "As 6.012 0.002 47.505", "As 2.006 4.009 47.506", "Al 2.003 2.008 48.924", "Al 6.010 6.015 48.924", "Ga 2.003 6.015 48.924", "Ga 6.010 2.008 48.924", "As 4.004 2.010 50.343", "As -0.003 6.017 50.342", "As 4.009 6.011 50.343", "As 0.002 2.004 50.342", "Al -0.001 0.003 51.762", "Al 4.007 4.010 51.762", "Ga 4.007 0.003 51.759", "Ga -0.001 4.010 51.759", "As 2.002 0.004 53.180", "As 6.010 4.012 53.179", "As 6.011 0.000 53.179", "As 2.004 4.007 53.179", "Al 2.003 2.006 54.597", "Al 6.010 6.013 54.597", "Ga 2.003 6.013 54.598", "Ga 6.010 2.005 54.598", "As 4.006 2.006 56.014", "As -0.001 6.013 56.014", "As 4.007 6.010 56.014", "As 0.000 2.003 56.014"]}, "run_times": ["r²SCAN relaxation in our DFT code, 21 runs (160 atoms): 239 to 711 s each on 16 vCPUs (AMD EPYC).", "search of the dopant's sites with the learned potential PET-MAD (160 atoms): 143 s on 16 vCPUs (Intel Xeon).", "r²SCAN single point in our DFT code, 12 runs (2 to 160 atoms): 5 to 151 s each on 16 vCPUs (AMD EPYC, Intel Xeon).", "r²SCAN single point in our DFT code, 17 runs (160 atoms): 176 to 661 s each on 32 vCPUs (AMD EPYC).", "HSE06 single point in our DFT code, 10 runs (160 atoms): 134 to 202 s each on 32 vCPUs (AMD EPYC).", "r²SCAN relaxation in our DFT code, 4 runs (320 atoms): 195 to 547 s each on 32 vCPUs (AMD EPYC).", "r²SCAN single point in our DFT code, 4 runs (320 atoms): 318 to 1,019 s each on 60 vCPUs (AMD EPYC, Intel Xeon).", "r²SCAN band edges of a bulk crystal in our DFT code, 4 runs (2 to 8 atoms): 2 to 16 s each on 16 vCPUs (AMD EPYC).", "HSE06 band edges of a bulk crystal in our DFT code, 2 runs (2 to 8 atoms): 8 to 33 s each on 16 vCPUs (AMD EPYC)."]}